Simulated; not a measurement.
{"step": "CH3C(C)CH2* → CH3C(C)CH* + H*", "face": "Rh(111)", "about": "Part of a network of reactions for the thermal atomic layer deposition of Rh on itself. The slab was cut from the crystal at rev-vdW-DF2's lattice (a = 3.811 Å), and is 6.6 Å thick, with its lowest 50% of atoms held. In rev-vdW-DF2's tests of this slab with Cl, CO and an adatom, a finer k-mesh than the energies' moved an energy of adsorption by up to 0.01 eV (0.6%), a wider cell (where the site was the same) by 0.04 eV (2.1%), and more held layers by 0.06 eV (3.0%), where the percentages are of those energies' mean size. The clean slab has no moment in rev-vdW-DF2, but r²SCAN+rVV10 has a magnetic state that is 3 meV an atom lower, which isn't used.", "method": "Plane-wave PAW DFT in our DFT code. rev-vdW-DF2 made the structures and vibrations, from starts that learned potentials proposed, and r²SCAN+rVV10, optB88-vdW and RPBE are single points on those structures. optB88-vdW is close kin to rev-vdW-DF2, so their agreement shows little, and RPBE has no dispersion, so it binds large fragments too weakly. A star marks what is adsorbed. Each fragment is alone in its cell on a clean face, where a film that grows is crowded and rough. Energies are electronic, with no zero-point energy unless they say so. The slab is Rh64, with its lowest 32 atoms held, in a cell of 1.01 nm² by 25 Å, with a dipole correction. Its k-mesh is 2×2 shifted for structures and 3×3 shifted for energies, which are extrapolated from a Gaussian smearing of 0.2 eV. Each energy had a search for lower electronic states. rev-vdW-DF2's also tested for a magnet, and the other methods have spin only where it found one. Wavenumbers are with the slab held still, so by the reduced mass the stretch of a bond to one of its atoms is too low, by up to about half where that atom is much the lighter. Reactants and products are each at their lowest found, and apart, from runs that aren't among those timed here. Atoms count as bonded within 1.22 times the sum of their covalent radii plus 0.1 Å, and hollows of different stacking aren't told apart.", "search": "The learned potential PET-MAD began 18 scans and 40 guesses with the bonds half made, and refined the lowest, which it also tried at 24 other places. Another learned potential climbed from 32 copies of the lowest tops. DFT tried 2 of the lowest paths, and a lower one may exist. Moves between sites and conformers are taken to be faster than the step. One calculator jumped between all these structures, which is the likely cause of any warning on its trajectory's energy.", "known_errors": ["Against 15 barriers of small molecules on Ru, Rh, Ir and NiAl, derived from measurements (three are those of functionals that match molecular beams, one of them RPBE), the mean absolute error was 0.41 eV (46% of the mean size) in rev-vdW-DF2, 0.50 (55%) in r²SCAN+rVV10, 0.35 (39%) in optB88-vdW and 0.16 (18%) in RPBE. On average rev-vdW-DF2 put the 7 from the gas 0.56 eV (77%) too low, the 5 splittings on the surface 0.29 eV (31%) too low and the 3 recombinations 0.28 eV (22%) too high. In rev-vdW-DF2, 29 differences between them of over 0.2 eV (0.87 on average) were 58% off, and 86% had the right sign. So rev-vdW-DF2 missed our pass mark (0.2 eV and 25%, with differences under 50% off and 85% right in sign). RPBE met it. Trends between faces are barely tested. No measured case had a halogen, a precursor or a large ligand, or was on Mo or a silicide.", "A random 162 steps were searched again on PET-MAD alone, about three times as hard and from another seed. In rev-vdW-DF2 its top was over 0.1 eV lower (about 14% of a typical barrier) in 24, and that much higher in 11. Only 10 of the lower ones were converged saddles that lead to the products, and those were at most 0.5 eV lower.", "As a test of the program alone, VASP made r²SCAN+rVV10 single points on the same structures for 1099 steps of smaller fragments without spin. Its barriers differed from our DFT code's by a mean 0.004 eV (0.6% of their mean size), and by at most 0.03."], "outcome": "The top is a saddle that was converged on DFT's forces, with a negative curvature along its mode. DFT relaxations from its two sides gave the structures before and after it. Those could stop at 0.05 eV/Å, so either may be a shelf and no true minimum.", "top_above_the_reactants_eV": {"rev-vdW-DF2": 0.52, "r²SCAN+rVV10": 0.47, "optB88-vdW": 0.63, "RPBE": 0.61, "range": "0.16 eV, 29% of their mean size (0.16 eV without RPBE)"}, "reaction_energy_eV": {"rev-vdW-DF2": -0.02, "r²SCAN+rVV10": -0.12, "optB88-vdW": 0.09, "RPBE": 0.07, "range": "0.21 eV, of values near zero (0.21 eV without RPBE)", "signs": "differ"}, "rates": {"about": "By transition-state theory, at kT/h over the highest in free energy of the top and the two sides, with no tunnelling, diffusion or count of equivalent paths. Where two fragments meet, a constant is per site, and is to be multiplied by both coverages. The adsorbate's atoms vibrate harmonically on a rigid slab, with imaginary modes and those under 50 cm⁻¹ raised to that, which understates the entropy of what is loosely bound.", "°C": [200, 300, 400], "forward": {"rev-vdW-DF2_zero_point_change_to_the_top_eV": -0.14, "rev-vdW-DF2_prefactor_over_the_top_at_300_°C_per_s": "9.9e+12", "log10_rate_constant_per_s": {"rev-vdW-DF2": [8.8, 9.6, 10.2], "r²SCAN+rVV10": [9.4, 10.1, 10.6], "optB88-vdW": [7.6, 8.6, 9.3], "RPBE": [7.9, 8.8, 9.5], "range": [1.8, 1.5, 1.3], "range_without_RPBE": [1.8, 1.5, 1.3]}}, "backward": {"rev-vdW-DF2_zero_point_change_to_the_top_eV": 0.0, "rev-vdW-DF2_prefactor_over_the_top_at_300_°C_per_s": "8.9e+12", "log10_rate_constant_per_s": {"rev-vdW-DF2": [7.1, 8.2, 8.9], "r²SCAN+rVV10": [6.6, 7.8, 8.6], "optB88-vdW": [7.1, 8.2, 8.9], "RPBE": [7.1, 8.2, 8.9], "range": [0.5, 0.4, 0.3], "range_without_RPBE": [0.5, 0.4, 0.3]}}}, "in_rev-vdW-DF2": {"apart": {"CH3C(C)CH2*": "C to 3 Rh; C to 1 Rh (×2)", "CH3C(C)CH*": "C to 3 Rh; C to 1 Rh; C to 2 Rh", "H*": "H to 3 Rh"}, "along_the_path": {"before": {"eV_against_the_top_on_the_structures_mesh": -0.39, "parting_C3–H5_Å": 1.1, "bonded": "C to 3 Rh; C to 1 Rh (×2)"}, "top": {"eV_against_the_top_on_the_structures_mesh": 0.0, "parting_C3–H5_Å": 1.58, "bonded": "C to 3 Rh; C to 1 Rh; C to 2 Rh; H to 1 Rh"}, "after": {"eV_against_the_top_on_the_structures_mesh": -0.56, "parting_C3–H5_Å": 2.94, "bonded": "C to 3 Rh; C to 1 Rh; C to 2 Rh; H to 3 Rh"}}, "at_the_top": {"bonds_to_the_slab_Å": {"C1–Rh(s)": [1.94, 1.96, 2.08], "C2–Rh(s)": [2.2], "C3–Rh(s)": [2.05, 2.23], "H5–Rh(s)": [1.62]}, "own_bonds_Å": {"C1–C2": 1.44, "C2–C3": 1.44, "C3–H4": 1.1, "C2–C6": 1.5, "C6–H7": 1.1, "C6–H8": 1.1, "C6–H9": 1.1}, "bader_charge_e": -0.37, "bader_charges_e": {"C1": -0.34, "C2": -0.02, "C3": -0.2, "H4": 0.06, "H5": 0.02, "C6": 0.04, "H7": 0.02, "H8": 0.03, "H9": 0.03}, "work_function_eV": {"clean": 5.43, "with_it": 4.69}, "d_band_centre_of_the_bonded_atoms_when_clean_eV": -1.77, "largest_move_of_a_slab_atom_Å": 0.2, "wavenumbers_cm-1": "795i 112 147 163 238 300 342 389 452 522 594 640 857 891 973 1002 1108 1241 1305 1350 1419 1425 1853 2932 2981 2997 3027", "structure_Å": "C1 0.00 0.00 1.22; C2 -1.05 -0.31 2.15; C3 -2.34 0.20 1.76; H4 -3.18 -0.11 2.41; H5 -2.44 1.78 1.75; C6 -0.86 -1.20 3.34; H7 -1.77 -1.76 3.58; H8 -0.59 -0.58 4.22; H9 -0.04 -1.91 3.17; Rh(s) -1.45 -0.98 0.09; Rh(s) -0.02 1.53 0.03; Rh(s) 1.35 -0.91 0.12; Rh(s) -2.75 1.46 0.20"}}, "run_times": ["a search for a fragment's poses with the learned potential PET-MAD (73 atoms): 419 s on 16 vCPUs (AMD EPYC).", "a search for a step's saddles with the learned potential PET-MAD (73 atoms): 1,140 s on 16 vCPUs (AMD EPYC).", "rev-vdW-DF2 search for a saddle and its ends in our DFT code, with the learned potential PET-MAD choosing the steps (73 atoms): 816 s on 16 vCPUs (AMD EPYC).", "rev-vdW-DF2 relaxation of a slab in our DFT code (64 atoms): 27 s on 16 vCPUs (AMD EPYC).", "rev-vdW-DF2 single point on a slab in our DFT code, with a search for lower electronic states, 3 runs (64 to 73 atoms): 18 to 426 s each on 16 vCPUs (AMD EPYC).", "r²SCAN+rVV10 single point on a slab in our DFT code, with a search for lower electronic states, 2 runs (64 to 73 atoms): 101 to 196 s each on 16 vCPUs (AMD EPYC).", "optB88-vdW single point on a slab in our DFT code, with a search for lower electronic states, 2 runs (64 to 73 atoms): 40 to 79 s each on 16 vCPUs (AMD EPYC).", "RPBE single point on a slab in our DFT code, with a search for lower electronic states, 2 runs (64 to 73 atoms): 29 to 51 s each on 16 vCPUs (AMD EPYC).", "searches for saddles and their ends with a learned potential, and not DFT (73 atoms): 6 s on one shared H100.", "rev-vdW-DF2 force constants of an adsorbate by finite differences in our DFT code, 2 runs (73 atoms): 474 to 710 s each on 16 vCPUs (AMD EPYC)."]}